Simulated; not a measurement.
{"material": "amorphous SiO₂/largely crystalline HfO₂ with an oxide layer of 50% Sr and 50% Ta", "family": "dipole layers between amorphous silica and largely crystalline hafnia", "design": {"dopant": "Ta", "codopant": "Sr", "share": 50}, "added_cations_1e14_per_cm2": {"Sr": 3.63, "Ta": 3.63}, "method": "Learned potentials made this structure. NEP89 quenched the two films, and PET-MAD relaxed them, and then, with every mass set to 25 u, melted the middle of the stack at 5000 K, held it at 3200 K for 4.5 ps, cooled it to 1400 K in 9 ps and then to 100 K, and relaxed it. r²SCAN at 500 eV (PAW, Γ point, dipole correction) then relaxed it for up to 12 steps, towards 0.12 eV/Å. Atoms tagged 0 stayed where the potentials put them, and those tagged 2 moved as one body. The undoped stacks' and crystalline oxides' values were calculated beforehand in the DFT code, with the same PAW files. A threshold shift is the vacuum step of a blank, which is the same stack with a layer of HfO₂, less this stack's.", "check_against_measurements": "This method missed its check: for six elements, differences between mean shifts were 0.32 V off, where 0.25 was allowed and predicting no change gives 0.44. That supports a large change's direction, and not its size. The other quantities are unchecked. Measured with Sr alone, in other stacks: the most negative of five caps of unknown dose (Kirsch et al., Applied Physics Letters, 2008), whose shifts were 0.25 to 0.6 V in size (Sivasubramani et al., VLSI Symposium 2007).", "limits": "There is no silicon channel, gate metal or fixed charge, and the layer was put at the interface by hand. The potentials have no explicit long-range electrostatics. PET-MAD's energies favour large dipoles more than r²SCAN's do, so it probably exaggerates differences between layers. The slab's free faces can set its gap. The melt's height is fixed by an assumed volume for each oxide, which the added thickness mostly repeats.", "note": "This is one small glass. Its step scatters from glass to glass by 0.6 to 1.2 V, depending on the layer, so only the mean of many is a prediction. A state's shares are as the DFT code divides it among the atoms, and another division would give other shares.", "zero_of_the_shifts": "The blank only adds HfO₂ to HfO₂, which should shift nothing, yet its vacuum step lies 0.26 ± 0.05 V from that of the stack with no layer, for an unknown cause. So the zero of these shifts is unsure by about that much, and those from the blank were mostly more negative than the measured ones.", "threshold_shift_of_all_cells_V": {"mean": -0.627, "standard_error": 0.074, "cells": 128, "mean_from_the_stack_with_no_layer": -0.362}, "r2SCAN": {"vacuum_step_hafnia_less_silica_eV": -1.317, "slab_gap_eV": 4.161, "highest_filled_state_shares": {"Si": 0.03, "O": 0.94, "Hf": 0.0, "Sr": 0.01, "Ta": 0.01}, "lowest_empty_state_shares": {"Si": 0.0, "O": 0.39, "Hf": 0.58, "Sr": 0.0, "Ta": 0.02}, "threshold_shift_V": -0.076, "largest_force_left_eV_per_angstrom": 0.301, "dopants": {"Sr": {"effective_coordination_number": 5.74, "oxygen_bond_angstrom": 2.573, "share_of_its_oxygens_on_Si": 0.33, "share_of_its_oxygens_on_Hf": 0.39}, "Ta": {"effective_coordination_number": 4.69, "oxygen_bond_angstrom": 1.932, "share_of_its_oxygens_on_Si": 0.11, "share_of_its_oxygens_on_Hf": 0.53}}, "Si_O_Si_bridges": 46, "oxygens_on_one_Si": 4, "O_O_bonds": 0}, "structure_from_the_learned_potentials": {"cell_angstrom": [10.5, 10.5, 29.0], "elements": "Si O O O O O O O O O Si Si O Si O O O O O Si O O Si Si Si O O Si O O O O O Si Si Si Si O O O Si O Si O O Si O Si O O O O O O O Si Si O O Si O Si Si O O Si O O O O O Si Hf Hf O Hf Hf O O O Hf O Hf O O O O O O O O O O O Hf Hf O O O O O O O O O O O Hf O O O Hf O Hf Hf O Hf O O Hf O Hf Hf O O Hf O O Hf O O Hf Hf O Hf O O O Hf O Hf O O Hf Sr O O O Ta O O O Sr Ta O O Sr O O Sr O Ta Ta O O O", "tags": "0100100000001111101000011001101000111101010101101010101100100110000111101112121222122222222111221122211212211212121112121222111221112121111212211111111111111111111111", "positions_angstrom": [[1.001, 0.464, 6.115], [0.594, 9.642, 10.206], [0.733, 9.462, 5.488], [10.414, 1.648, 5.773], [2.792, 7.298, 9.788], [9.079, 9.995, 8.452], [3.467, 5.588, 7.327], [7.79, 6.24, 5.127], [2.524, 7.428, 5.502], [0.857, 7.606, 7.44], [3.625, 1.691, 6.578], [9.263, 5.832, 5.709], [10.116, 9.524, 16.611], [4.258, 7.985, 10.185], [3.997, 0.704, 12.366], [7.659, 4.163, 12.29], [8.66, 6.607, 11.398], [1.061, 4.887, 7.676], [1.272, 10.286, 12.784], [0.24, 6.236, 8.069], [2.949, 3.075, 7.065], [9.174, 3.035, 7.806], [0.988, 7.881, 5.837], [9.201, 5.482, 10.369], [2.66, 3.874, 11.136], [4.939, 6.402, 5.178], [7.831, 2.153, 5.749], [10.422, 2.594, 11.091], [10.405, 6.336, 9.628], [4.55, 7.909, 7.259], [6.394, 1.855, 12.231], [6.599, 3.22, 7.806], [0.977, 0.293, 7.72], [2.572, 4.368, 7.939], [7.724, 2.707, 11.73], [0.006, 0.13, 9.038], [2.482, 6.947, 11.371], [9.439, 9.019, 12.2], [10.41, 6.859, 5.117], [7.582, 8.962, 10.332], [3.802, 6.824, 6.294], [7.749, 2.466, 10.098], [9.294, 2.764, 6.183], [8.06, 4.905, 9.371], [5.089, 1.95, 5.911], [8.09, 8.153, 11.705], [2.782, 4.041, 9.518], [7.906, 3.385, 8.783], [1.487, 2.796, 11.562], [3.947, 0.714, 7.812], [4.852, 1.603, 10.077], [9.305, 6.053, 7.334], [10.429, 1.577, 9.816], [6.349, 5.993, 7.288], [2.37, 5.375, 11.735], [4.859, 1.886, 11.663], [7.565, 9.588, 8.782], [6.233, 4.165, 5.352], [1.262, 7.776, 12.022], [6.339, 5.727, 5.682], [6.504, 0.295, 8.557], [4.935, 0.392, 9.034], [0.503, 9.228, 11.791], [2.498, 0.951, 5.667], [7.126, 8.416, 7.763], [6.422, 2.822, 6.219], [9.533, 4.225, 5.457], [10.026, 4.149, 10.828], [5.505, 7.166, 9.555], [4.036, 3.3, 11.8], [4.438, 9.533, 9.785], [5.906, 7.376, 7.994], [1.853, 2.883, 19.787], [8.768, 2.765, 19.73], [8.785, 1.144, 18.403], [8.764, 7.1, 23.454], [5.288, 8.245, 19.791], [1.76, 8.354, 21.87], [3.737, 7.026, 19.293], [1.763, 0.379, 22.065], [3.513, 9.766, 22.354], [5.262, 8.354, 21.872], [7.191, 5.561, 18.155], [0.016, 5.95, 23.878], [3.512, 3.143, 23.825], [8.763, 5.627, 22.068], [0.013, 8.39, 23.827], [5.261, 3.103, 21.869], [7.009, 3.142, 23.824], [7.012, 8.392, 23.83], [3.514, 0.703, 23.878], [6.787, 1.257, 16.477], [3.497, 4.263, 20.155], [8.013, 9.161, 18.082], [3.513, 4.515, 22.354], [0.013, 9.765, 22.356], [1.616, 4.159, 18.15], [3.958, 7.648, 11.796], [0.013, 3.142, 23.823], [7.012, 0.703, 23.883], [1.763, 3.105, 21.869], [7.015, 9.5, 20.286], [0.035, 4.235, 20.248], [3.514, 5.952, 23.881], [1.558, 6.722, 18.041], [8.762, 8.354, 21.872], [5.265, 0.378, 22.064], [0.205, 0.424, 18.101], [3.732, 6.592, 16.272], [5.262, 5.629, 22.065], [9.649, 7.119, 15.238], [7.012, 9.765, 22.358], [1.934, 9.551, 18.226], [1.764, 7.099, 23.452], [5.257, 3.157, 19.748], [8.8, 4.244, 18.249], [6.898, 0.41, 18.327], [8.762, 0.378, 22.069], [4.414, 1.368, 14.873], [5.263, 1.85, 23.452], [6.859, 6.974, 19.537], [8.763, 1.85, 23.454], [5.262, 7.1, 23.454], [7.011, 5.953, 23.878], [3.49, 9.434, 20.269], [3.536, 0.33, 18.719], [4.976, 1.802, 18.083], [0.013, 0.702, 23.879], [1.764, 1.852, 23.452], [0.06, 6.95, 20.1], [10.417, 9.476, 19.911], [1.777, 8.09, 19.639], [7.011, 4.516, 22.354], [0.158, 1.762, 19.803], [0.014, 4.515, 22.353], [2.056, 1.582, 18.015], [7.024, 4.27, 20.187], [7.566, 9.235, 15.328], [8.754, 8.222, 19.734], [1.766, 5.63, 22.062], [0.02, 5.509, 18.676], [3.509, 8.393, 23.824], [8.762, 3.104, 21.87], [3.429, 5.509, 17.783], [7.906, 5.646, 14.031], [7.088, 6.698, 16.455], [6.288, 3.765, 15.355], [0.013, 1.891, 16.613], [8.616, 8.156, 16.375], [1.87, 1.854, 14.72], [5.357, 4.65, 18.181], [9.248, 2.042, 12.151], [5.388, 8.168, 14.839], [5.254, 2.489, 16.093], [3.527, 1.692, 20.166], [6.883, 1.801, 19.829], [8.808, 0.846, 15.111], [3.127, 9.418, 14.748], [9.049, 6.852, 18.106], [1.519, 7.672, 15.701], [0.884, 4.522, 15.647], [1.568, 3.009, 16.278], [2.829, 0.481, 13.851], [5.174, 9.617, 18.273], [7.042, 7.9, 12.879], [3.53, 3.513, 16.506]]}, "structure_after_r2SCAN": {"cell_angstrom": [10.5, 10.5, 29.0], "elements": "Si O O O O O O O O O Si Si O Si O O O O O Si O O Si Si Si O O Si O O O O O Si Si Si Si O O O Si O Si O O Si O Si O O O O O O O Si Si O O Si O Si Si O O Si O O O O O Si Hf Hf O Hf Hf O O O Hf O Hf O O O O O O O O O O O Hf Hf O O O O O O O O O O O Hf O O O Hf O Hf Hf O Hf O O Hf O Hf Hf O O Hf O O Hf O O Hf Hf O Hf O O O Hf O Hf O O Hf Sr O O O Ta O O O Sr Ta O O Sr O O Sr O Ta Ta O O O", "tags": "0100100000001111101000011001101000111101010101101010101100100110000111101112121222122222222111221122211212211212121112121222111221112121111212211111111111111111111111", "positions_angstrom": [[1.001, 0.464, 6.115], [0.6, 9.573, 10.11], [0.733, 9.462, 5.488], [10.414, 1.648, 5.773], [2.769, 7.308, 9.778], [9.079, 9.995, 8.452], [3.467, 5.588, 7.327], [7.79, 6.24, 5.127], [2.524, 7.428, 5.502], [0.857, 7.606, 7.44], [3.625, 1.691, 6.578], [9.263, 5.832, 5.709], [9.216, 10.303, 16.02], [4.237, 7.99, 10.16], [3.924, 0.765, 12.325], [7.636, 4.168, 12.244], [8.667, 6.603, 11.372], [1.061, 4.887, 7.676], [1.111, 10.401, 12.621], [0.24, 6.236, 8.069], [2.949, 3.075, 7.065], [9.174, 3.035, 7.806], [0.988, 7.881, 5.837], [9.229, 5.463, 10.38], [2.669, 3.899, 11.115], [4.939, 6.402, 5.178], [7.831, 2.153, 5.749], [10.436, 2.573, 11.104], [10.426, 6.323, 9.632], [4.55, 7.909, 7.259], [6.39, 1.878, 12.225], [6.599, 3.22, 7.806], [0.977, 0.293, 7.72], [2.572, 4.368, 7.939], [7.709, 2.732, 11.653], [0.003, 0.12, 9.017], [2.432, 6.965, 11.357], [9.392, 9.013, 12.104], [10.41, 6.859, 5.117], [7.549, 8.962, 10.29], [3.802, 6.824, 6.294], [7.732, 2.425, 10.055], [9.294, 2.764, 6.183], [8.076, 4.888, 9.39], [5.089, 1.95, 5.911], [8.05, 8.141, 11.631], [2.751, 4.037, 9.507], [7.906, 3.385, 8.783], [1.531, 2.762, 11.58], [3.947, 0.714, 7.812], [4.883, 1.616, 10.06], [9.305, 6.053, 7.334], [10.45, 1.543, 9.841], [6.349, 5.993, 7.288], [2.339, 5.391, 11.708], [4.84, 1.914, 11.641], [7.565, 9.588, 8.782], [6.233, 4.165, 5.352], [1.248, 7.834, 12.019], [6.339, 5.727, 5.682], [6.504, 0.295, 8.557], [4.94, 0.396, 9.03], [0.439, 9.245, 11.694], [2.498, 0.951, 5.667], [7.126, 8.416, 7.763], [6.422, 2.822, 6.219], [9.533, 4.225, 5.457], [10.074, 4.126, 10.804], [5.482, 7.158, 9.551], [4.086, 3.374, 11.693], [4.433, 9.54, 9.788], [5.906, 7.376, 7.994], [0.919, 3.635, 19.086], [7.849, 3.506, 19.051], [7.871, 1.854, 17.796], [7.834, 7.852, 22.766], [4.362, 8.978, 19.113], [0.83, 9.107, 21.182], [2.813, 7.771, 18.63], [0.833, 1.132, 21.377], [2.583, 10.519, 21.666], [4.332, 9.107, 21.184], [6.265, 6.245, 17.465], [-0.914, 6.703, 23.19], [2.582, 3.896, 23.137], [7.833, 6.38, 21.38], [-0.917, 9.142, 23.139], [4.331, 3.856, 21.181], [6.079, 3.895, 23.136], [6.082, 9.145, 23.142], [2.584, 1.456, 23.19], [5.891, 2.11, 15.934], [2.535, 5.02, 19.426], [7.101, 9.882, 17.404], [2.583, 5.268, 21.666], [-0.917, 10.517, 21.668], [0.595, 4.883, 17.363], [3.917, 7.669, 11.782], [-0.917, 3.894, 23.135], [6.082, 1.455, 23.195], [0.833, 3.857, 21.181], [6.102, 10.241, 19.605], [-0.879, 4.994, 19.561], [2.584, 6.705, 23.193], [0.668, 7.439, 17.386], [7.832, 9.107, 21.184], [4.335, 1.131, 21.376], [-0.71, 1.148, 17.509], [2.835, 7.279, 15.604], [4.332, 6.382, 21.377], [9.053, 7.792, 14.966], [6.082, 10.518, 21.67], [1.028, 10.246, 17.551], [0.834, 7.852, 22.764], [4.315, 3.88, 19.088], [7.893, 4.966, 17.549], [5.981, 1.139, 17.694], [7.832, 1.131, 21.381], [3.758, 2.47, 14.232], [4.333, 2.603, 22.764], [5.881, 7.702, 18.813], [7.833, 2.603, 22.766], [4.332, 7.853, 22.766], [6.081, 6.706, 23.19], [2.559, 10.186, 19.593], [2.617, 1.064, 18.044], [4.021, 2.563, 17.446], [-0.917, 1.455, 23.191], [0.834, 2.604, 22.764], [-0.82, 7.708, 19.449], [9.472, 10.236, 19.249], [0.903, 8.8, 18.983], [6.081, 5.268, 21.666], [-0.767, 2.522, 19.178], [-0.916, 5.268, 21.665], [1.124, 2.308, 17.394], [6.1, 5.026, 19.492], [6.769, 9.898, 14.639], [7.819, 8.97, 19.078], [0.836, 6.382, 21.374], [-0.907, 6.282, 18.017], [2.579, 9.146, 23.136], [7.832, 3.857, 21.182], [2.477, 6.207, 17.091], [7.853, 5.817, 13.927], [6.296, 7.416, 15.815], [5.662, 4.716, 15.098], [-0.928, 2.605, 16.018], [7.773, 8.866, 15.768], [1.177, 2.265, 14.366], [4.427, 5.293, 17.482], [9.21, 2.056, 12.113], [4.806, 8.429, 14.102], [4.452, 3.464, 15.63], [2.595, 2.435, 19.505], [5.95, 2.558, 19.164], [7.848, 1.564, 14.588], [2.808, 10.324, 14.808], [8.091, 7.567, 17.549], [0.793, 8.779, 15.256], [-0.268, 4.872, 14.598], [0.609, 3.668, 15.587], [2.451, 1.08, 13.595], [4.269, 10.373, 17.636], [6.921, 7.888, 12.702], [2.576, 4.34, 15.849]]}, "run_times": ["melt and quench of 2 cells with the learned potential PET-MAD, 64 runs (166 atoms): 3,141 to 6,192 s each on 4 vCPUs (AMD EPYC).", "r²SCAN relaxation, 128 runs (166 atoms): 117 to 1,399 s each on 16 vCPUs (AMD EPYC, Intel Xeon).", "HSE06 single point, 4 runs (166 atoms): 472 to 750 s each on 16 vCPUs (AMD EPYC, Intel Xeon)."]}